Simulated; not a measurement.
{"material": "amorphous SiO₂/largely crystalline HfO₂ with an oxide layer of 75% Dy and 25% Ge", "family": "dipole layers between amorphous silica and largely crystalline hafnia", "design": {"dopant": "Ge", "codopant": "Dy", "share": 75}, "added_cations_1e14_per_cm2": {"Dy": 5.44, "Ge": 1.81}, "method": "Learned potentials made this structure. NEP89 quenched the two films, and PET-MAD relaxed them, and then, with every mass set to 25 u, melted the middle of the stack at 5000 K, held it at 3200 K for 4.5 ps, cooled it to 1400 K in 9 ps and then to 100 K, and relaxed it. r²SCAN in our DFT code at 500 eV (PAW, Γ point, dipole correction) then relaxed it for up to 12 steps, towards 0.12 eV/Å. Atoms tagged 0 stayed where the potentials put them, and those tagged 2 moved as one body. The undoped stacks' and crystalline oxides' values were calculated beforehand in our DFT code, with the same PAW files. A threshold shift is the vacuum step of a blank, which is the same stack with a layer of HfO₂, less this stack's. The learned potential is poor for open 4f shells, so it melted Y in place of Dy, and only the DFT relaxation tells the two apart. There Dy is trivalent, with its 4f electrons held in the core, so their levels are left out of the gap.", "check_against_measurements": "This method missed its check: for six elements, differences between mean shifts were 0.32 V off, where 0.25 was allowed and predicting no change gives 0.44. That supports a large change's direction, and not its size. The other quantities are unchecked. Measured with Dy alone, in other stacks: about −0.25 V from a 1 nm cap, of which an unknown share reached the interface (Van Elshocht et al., Journal of Vacuum Science and Technology B 27, 209, 2009). No measured shift was compared for Ge.", "limits": "There is no silicon channel, gate metal or fixed charge, and the layer was put at the interface by hand. The potentials have no explicit long-range electrostatics. PET-MAD's energies favour large dipoles more than r²SCAN's do, so it probably exaggerates differences between layers. The slab's free faces can set its gap. The melt's height is fixed by an assumed volume for each oxide, which the added thickness mostly repeats.", "note": "This is one small glass. Its step scatters from glass to glass by 0.6 to 1.2 V, depending on the layer, so only the mean of many is a prediction. A state's shares are as our DFT code divides it among the atoms, and another division would give other shares.", "caution": "Some of these results are doubtful; see the notes after them.", "zero_of_the_shifts": "The blank only adds HfO₂ to HfO₂, which should shift nothing, yet its vacuum step lies 0.26 ± 0.05 V from that of the stack with no layer, for an unknown cause. So the zero of these shifts is unsure by about that much, and those from the blank were mostly more negative than the measured ones.", "threshold_shift_of_all_cells_V": {"mean": -0.312, "standard_error": 0.073, "cells": 125, "mean_from_the_stack_with_no_layer": -0.043}, "r2SCAN": {"vacuum_step_hafnia_less_silica_eV": -1.597, "slab_gap_eV": 3.819, "highest_filled_state_shares": {"O": 0.95, "Si": 0.03, "Hf": 0.0, "Dy": 0.02, "Ge": 0.0}, "lowest_empty_state_shares": {"O": 0.58, "Si": 0.03, "Hf": 0.12, "Dy": 0.03, "Ge": 0.25}, "threshold_shift_V": 0.18, "largest_force_left_eV_per_angstrom": 0.115, "dopants": {"Dy": {"effective_coordination_number": 4.46, "oxygen_bond_angstrom": 2.214, "share_of_its_oxygens_on_Si": 0.73, "share_of_its_oxygens_on_Hf": 0.36}, "Ge": {"effective_coordination_number": 3.98, "oxygen_bond_angstrom": 1.757, "share_of_its_oxygens_on_Si": 0.43, "share_of_its_oxygens_on_Hf": 0.29}}, "Si_O_Si_bridges": 37, "oxygens_on_one_Si": 22, "O_O_bonds": 0}, "structure_from_the_learned_potentials": {"cell_angstrom": [10.5, 10.5, 29.0], "elements": "O O O O O O Si O O O O O Si Si O O Si O O Si O O Si Si O O O Si O Si Si O O O O O Si O O O Si O O Si Si Si O Si Si Si Si Si O O Si Si O O O O O Si O O Si O O O O O O O Hf O Hf Hf O Hf Hf Hf O Hf O O O O O O O Hf Hf O Hf Hf O O O O Hf O O O Hf O O O O Hf O O O O O Hf O O O Hf Hf Hf O Hf O O O Hf Hf O O O O O O O O O O Hf Hf O O O Hf O O O Dy Ge O O O O O Dy O Dy O O Dy O Dy Dy O Ge O", "tags": "110111010000111101000011111101010110011010100010111110011111100110000001211121212222122121212111212211212112111221112111122221221122122221211122111111111111111111111", "positions_angstrom": [[0.491, 3.315, 12.667], [4.054, 4.972, 9.862], [5.738, 10.232, 6.133], [5.212, 4.061, 12.093], [5.068, 6.443, 16.314], [4.589, 2.371, 9.939], [6.43, 6.566, 7.361], [0.181, 5.696, 11.502], [1.25, 0.537, 7.246], [0.655, 1.933, 5.126], [3.642, 8.702, 6.571], [6.142, 5.999, 8.883], [6.38, 0.668, 12.776], [4.843, 6.372, 9.782], [10.082, 1.264, 8.86], [4.694, 0.592, 12.855], [0.728, 7.141, 7.762], [2.19, 1.812, 9.321], [9.621, 7.134, 5.215], [8.644, 1.46, 8.1], [10.139, 5.967, 7.519], [3.02, 0.403, 5.453], [2.027, 2.863, 12.611], [9.702, 10.324, 15.741], [9.305, 5.06, 13.62], [9.336, 1.131, 11.347], [9.983, 0.366, 14.286], [9.883, 4.431, 12.239], [0.461, 9.756, 5.02], [0.412, 3.502, 16.978], [0.999, 1.764, 8.282], [3.599, 6.428, 14.177], [2.16, 6.698, 7.11], [0.723, 7.229, 9.389], [6.814, 1.707, 11.591], [4.944, 6.432, 6.647], [1.363, 0.512, 5.629], [7.888, 2.303, 9.28], [6.826, 1.281, 14.179], [7.773, 0.113, 7.874], [3.68, 1.138, 9.4], [8.379, 9.39, 5.704], [4.4, 8.743, 15.309], [7.14, 9.61, 6.761], [4.124, 10.233, 6.51], [3.674, 7.267, 7.282], [2.723, 3.578, 11.386], [10.28, 2.947, 6.11], [10.2, 7.117, 10.677], [8.831, 4.775, 15.137], [3.344, 0.081, 12.154], [8.21, 2.181, 10.904], [8.718, 3.703, 11.392], [0.056, 8.493, 7.166], [9.87, 8.713, 5.714], [4.265, 3.712, 10.85], [2.57, 9.304, 12.725], [0.256, 8.3, 11.651], [2.101, 1.23, 12.397], [7.038, 7.132, 18.145], [0.67, 9.822, 16.414], [9.252, 5.818, 6.163], [8.962, 2.128, 6.648], [5.142, 7.038, 11.195], [3.755, 7.2, 15.604], [9.746, 4.379, 5.519], [3.961, 7.389, 8.877], [6.796, 8.162, 7.424], [7.65, 5.815, 6.569], [4.055, 0.388, 8.004], [0.745, 3.134, 7.426], [3.582, 10.491, 10.548], [5.193, 6.674, 22.45], [8.703, 1.787, 20.226], [5.158, 0.474, 18.686], [8.782, 5.8, 18.552], [5.192, 2.79, 23.923], [6.902, 8.352, 19.862], [3.442, 4.086, 23.553], [1.701, 0.453, 18.429], [1.693, 2.79, 23.925], [6.944, 9.337, 23.55], [10.443, 0.307, 22.164], [6.942, 2.836, 21.968], [8.965, 8.838, 15.755], [5.195, 8.042, 23.921], [5.192, 10.482, 23.975], [4.988, 9.372, 19.917], [3.441, 2.835, 21.968], [0.364, 7.773, 16.189], [3.443, 9.336, 23.55], [8.672, 6.927, 20.261], [6.94, 4.086, 23.553], [0.1, 3.236, 19.887], [6.879, 9.786, 18.363], [1.581, 7.07, 20.401], [3.443, 0.308, 22.161], [6.861, 1.857, 18.346], [8.691, 6.672, 22.451], [10.446, 8.087, 21.964], [0.369, 2.189, 17.985], [8.59, 9.438, 20.193], [10.443, 9.334, 23.552], [10.354, 10.21, 18.762], [3.444, 5.559, 22.164], [1.805, 4.191, 19.959], [5.227, 1.714, 20.341], [1.692, 6.672, 22.448], [3.572, 6.648, 18.484], [1.894, 9.442, 19.738], [4.794, 3.358, 15.763], [8.693, 8.041, 23.922], [8.692, 10.483, 23.98], [6.992, 3.232, 19.806], [1.598, 1.615, 20.252], [2.816, 1.014, 15.563], [10.444, 2.834, 21.971], [8.507, 0.426, 18.738], [10.481, 8.429, 19.884], [3.385, 3.05, 19.926], [8.777, 0.805, 16.675], [5.194, 1.423, 22.45], [3.444, 8.085, 21.966], [1.692, 5.232, 23.976], [5.192, 5.232, 23.977], [5.347, 5.86, 18.412], [1.693, 1.422, 22.452], [8.694, 2.792, 23.925], [7.118, 4.589, 18.202], [5.029, 4.181, 19.553], [8.689, 5.232, 23.979], [6.941, 5.558, 22.163], [8.81, 4.289, 20.017], [6.946, 8.087, 21.965], [1.692, 8.041, 23.92], [6.945, 0.31, 22.162], [1.694, 10.482, 23.978], [3.333, 8.004, 19.853], [10.442, 4.086, 23.555], [5.387, 0.571, 16.565], [5.389, 6.848, 20.27], [10.435, 4.599, 18.08], [8.695, 1.424, 22.454], [10.44, 5.558, 22.165], [8.907, 6.092, 16.143], [8.626, 7.148, 10.571], [0.142, 10.406, 12.367], [3.189, 2.762, 15.556], [6.929, 9.678, 12.512], [2.339, 7.402, 16.328], [2.837, 3.31, 13.931], [10.173, 7.394, 18.157], [6.75, 6.749, 13.93], [7.135, 7.632, 15.814], [1.946, 3.618, 16.474], [1.909, 7.228, 12.81], [0.536, 7.32, 14.323], [7.325, 4.196, 15.121], [5.404, 4.945, 14.031], [3.427, 1.764, 18.383], [6.874, 2.184, 16.013], [7.026, 7.665, 11.94], [9.82, 3.598, 15.776], [3.942, 10.247, 16.086], [3.41, 9.821, 17.733]]}, "structure_after_r2SCAN": {"cell_angstrom": [10.5, 10.5, 29.0], "elements": "O O O O O O Si O O O O O Si Si O O Si O O Si O O Si Si O O O Si O Si Si O O O O O Si O O O Si O O Si Si Si O Si Si Si Si Si O O Si Si O O O O O Si O O Si O O O O O O O Hf O Hf Hf O Hf Hf Hf O Hf O O O O O O O Hf Hf O Hf Hf O O O O Hf O O O Hf O O O O Hf O O O O O Hf O O O Hf Hf Hf O Hf O O O Hf Hf O O O O O O O O O O Hf Hf O O O Hf O O O Dy Ge O O O O O Dy O Dy O O Dy O Dy Dy O Ge O", "tags": "110111010000111101000011111101010110011010100010111110011111100110000001211121212222122121212111212211212112111221112111122221221122122221211122111111111111111111111", "positions_angstrom": [[0.61, 3.196, 12.678], [4.048, 4.924, 9.807], [5.738, 10.232, 6.133], [5.312, 4.014, 11.996], [5.177, 6.16, 16.241], [4.632, 2.331, 9.883], [6.43, 6.566, 7.361], [0.285, 5.574, 11.476], [1.25, 0.537, 7.246], [0.655, 1.933, 5.126], [3.642, 8.702, 6.571], [6.142, 5.999, 8.883], [6.482, 0.5, 12.729], [4.817, 6.337, 9.764], [10.085, 1.262, 8.853], [4.799, 0.471, 12.836], [0.728, 7.141, 7.762], [2.188, 1.782, 9.331], [9.621, 7.134, 5.215], [8.644, 1.46, 8.1], [10.139, 5.967, 7.519], [3.02, 0.403, 5.453], [2.146, 2.747, 12.599], [9.834, 10.054, 15.674], [9.412, 4.902, 13.61], [9.384, 1.024, 11.324], [10.127, 0.147, 14.241], [10.006, 4.31, 12.226], [0.461, 9.756, 5.02], [0.492, 3.174, 16.891], [0.999, 1.764, 8.282], [3.71, 6.226, 14.113], [2.16, 6.698, 7.11], [0.74, 7.2, 9.39], [6.892, 1.639, 11.631], [4.944, 6.432, 6.647], [1.363, 0.512, 5.629], [7.901, 2.276, 9.3], [6.981, 0.961, 14.168], [7.773, 0.113, 7.874], [3.682, 1.111, 9.398], [8.379, 9.39, 5.704], [4.624, 8.482, 15.233], [7.14, 9.61, 6.761], [4.124, 10.233, 6.51], [3.674, 7.267, 7.282], [2.805, 3.502, 11.377], [10.28, 2.947, 6.11], [10.264, 7.011, 10.703], [8.902, 4.503, 15.084], [3.442, -0.026, 12.142], [8.273, 2.102, 10.908], [8.834, 3.602, 11.378], [0.056, 8.493, 7.166], [9.87, 8.713, 5.714], [4.322, 3.669, 10.792], [2.704, 9.169, 12.692], [0.342, 8.165, 11.696], [2.194, 1.113, 12.394], [7.136, 6.78, 18.066], [0.808, 9.583, 16.365], [9.252, 5.818, 6.163], [8.962, 2.128, 6.648], [5.091, 6.959, 11.202], [3.907, 6.977, 15.539], [9.746, 4.379, 5.519], [3.961, 7.389, 8.877], [6.796, 8.162, 7.424], [7.65, 5.815, 6.569], [4.055, 0.388, 8.004], [0.745, 3.134, 7.426], [3.63, 10.449, 10.53], [5.284, 6.316, 22.361], [8.8, 1.433, 20.158], [5.251, 0.125, 18.588], [8.891, 5.46, 18.463], [5.283, 2.432, 23.834], [6.99, 7.999, 19.768], [3.533, 3.728, 23.464], [1.8, 0.098, 18.296], [1.784, 2.432, 23.836], [7.035, 8.979, 23.462], [10.534, -0.051, 22.076], [7.033, 2.478, 21.88], [9.14, 8.552, 15.66], [5.286, 7.684, 23.832], [5.283, 10.124, 23.886], [5.068, 8.993, 19.788], [3.532, 2.477, 21.879], [0.541, 7.506, 16.124], [3.534, 8.978, 23.462], [8.773, 6.574, 20.173], [7.031, 3.728, 23.464], [0.202, 2.88, 19.803], [6.974, 9.428, 18.253], [1.672, 6.709, 20.319], [3.534, -0.05, 22.072], [6.971, 1.504, 18.288], [8.782, 6.314, 22.362], [10.537, 7.728, 21.876], [0.462, 1.851, 17.883], [8.67, 9.084, 20.108], [10.534, 8.976, 23.463], [10.458, 9.881, 18.723], [3.535, 5.2, 22.075], [1.898, 3.833, 19.9], [5.3, 1.338, 20.254], [1.783, 6.314, 22.36], [3.657, 6.204, 18.414], [2.029, 9.043, 19.548], [4.917, 3.11, 15.767], [8.784, 7.683, 23.833], [8.783, 10.125, 23.891], [7.101, 2.884, 19.726], [1.704, 1.256, 20.163], [2.982, 0.748, 15.389], [10.534, 2.476, 21.882], [8.602, 0.074, 18.669], [10.59, 8.085, 19.794], [3.477, 2.694, 19.839], [8.884, 0.492, 16.618], [5.285, 1.065, 22.361], [3.535, 7.727, 21.877], [1.783, 4.874, 23.887], [5.283, 4.874, 23.889], [5.456, 5.485, 18.318], [1.783, 1.064, 22.364], [8.785, 2.433, 23.837], [7.233, 4.224, 18.105], [5.141, 3.811, 19.474], [8.78, 4.874, 23.89], [7.032, 5.2, 22.074], [8.913, 3.938, 19.932], [7.037, 7.729, 21.876], [1.783, 7.682, 23.831], [7.036, -0.048, 22.074], [1.784, 10.123, 23.889], [3.43, 7.592, 19.758], [10.532, 3.728, 23.466], [5.523, 0.325, 16.485], [5.484, 6.481, 20.176], [10.544, 4.267, 18.005], [8.786, 1.065, 22.365], [10.531, 5.2, 22.076], [8.97, 5.796, 16.108], [8.689, 7.009, 10.617], [0.232, 10.29, 12.29], [3.326, 2.496, 15.496], [6.985, 9.525, 12.34], [2.522, 7.237, 16.303], [3.028, 3.148, 13.891], [10.292, 7.064, 18.066], [6.816, 6.542, 13.906], [7.258, 7.391, 15.792], [2.017, 3.297, 16.371], [2.098, 7.081, 12.724], [0.753, 7.013, 14.29], [7.402, 3.924, 15.01], [5.484, 4.719, 14.009], [3.509, 1.446, 18.274], [7.014, 1.93, 15.976], [7.033, 7.48, 11.929], [9.868, 3.296, 15.714], [4.102, 9.999, 15.948], [3.547, 9.546, 17.577]]}, "notes_on_the_results": {"known_limit": "Where our DFT code holds a lanthanide's 4f shell in the core, it uses pslibrary's PAW files with an added f projector. That projector was set by agreement with VASP, so a repeat in VASP isn't wholly independent. "}, "run_times": ["melt and quench of 2 cells with the learned potential PET-MAD, 64 runs (165 atoms): 2,456 to 5,057 s each on 4 vCPUs (AMD EPYC, Intel Xeon).", "r²SCAN relaxation in our DFT code, 128 runs (165 atoms): 150 to 1,393 s each on 16 vCPUs (AMD EPYC, Intel Xeon).", "HSE06 single point in our DFT code, 3 runs (165 atoms): 461 to 1,679 s each on 16 vCPUs (AMD EPYC, Intel Xeon)."]}